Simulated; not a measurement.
{"formula": "TiGaAl2", "space_group": "I4/mmm", "property": "electric field gradients and quadrupole couplings", "method": {"name": "r²SCAN", "program": "dft", "known_error": "In our tests on 74 crystals, 83 quadrupole couplings of various elements lay typically 10% from the measured ones, and within 25% four times in five, though small ones can be far off."}, "notes": ["The gradients are for atoms at rest. Vzz is the tensor's principal value of largest size. A coupling is the size of eQVzz/h, for the isotope's tabulated quadrupole moment Q (Stone, IAEA, INDC(NDS)-0833, 2021)."], "caution": "Some of these results are doubtful; see the notes after them.", "structure": {"cell": {"a": 3.793, "c": 8.684}, "sites": [["Ti", "2a", 0, 0, 0], ["Ga", "2b", 0, 0, 0.5], ["Al", "4d", 0, 0.5, 0.25]], "relaxed_in": "r²SCAN", "starting_structure": "a calculated one, made by putting other elements into a structure from the Materials Project or the Crystallography Open Database and relaxing it with the learned potential PET-OMat"}, "values": {"sites": {"Ti": {"Vzz_1e21_V_per_m2": -2.87, "asymmetry": 0.0, "isotope": "49Ti", "quadrupole_coupling_size_MHz": 17.2, "highest_NQR_line_MHz": 3.68}, "Ga": {"Vzz_1e21_V_per_m2": 9.98, "asymmetry": 0.0, "isotope": "69Ga", "quadrupole_coupling_size_MHz": 41.3, "highest_NQR_line_MHz": 20.6}, "Al": {"Vzz_1e21_V_per_m2": -0.44, "asymmetry": 0.0, "Vzz_axis": "along c", "isotope": "27Al", "quadrupole_coupling_size_MHz": 1.56, "highest_NQR_line_MHz": 0.468}}}, "ground_state": {"method": "r²SCAN", "program": "dft", "energy_above_hull_meV_per_atom": 0, "magnetic_order": "none"}, "notes_on_the_results": {"notes": ["By Löwdin's projections, Al's p orbital along the axis of Vzz holds 0.80 electrons, and the two across it 0.72 each on average. These counts move charge from anions to cations, so they compare only between sites with like neighbours, and to about 0.03 electron. In our tests an imbalance of under 0.2 electron followed the gradient poorly.", "At Ti and Ga, a coarser mesh of k-points may change the gradient by up to a quarter, or by 0.04 × 10²¹ V/m² where it is small."]}, "run_times": {"this_property": ["r²SCAN single point with electric field gradients (4 atoms, 16,200 k-points): 11 s on 16 vCPUs (AMD EPYC).", "r²SCAN single point with electric field gradients (4 atoms, 6,912 k-points): 19 s on 4 vCPUs (AMD EPYC).", "r²SCAN single point (4 atoms, 3,888 k-points): 15 s on 4 vCPUs (AMD EPYC).", "Together these used 5.2 vCPU-minutes."]}}